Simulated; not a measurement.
{"formula": "Gd2Sn2O7", "space_group": "Fd-3m", "property": "Bader charges", "method": {"name": "r²SCAN, with Bader's analysis of the density", "program": "our DFT code", "known_error": "In our tests on over 100 crystals, our DFT code's and VASP's mean charges of an element differed by 0.01 e in the median, and by about 0.3 e at most, in perchlorates, where our DFT code's match a calculation with all the electrons."}, "notes": ["A Bader charge is not an oxidation state: in a salt it's usually smaller, and in an alloy it also counts how the atoms share the space.", "Our own script averages the atoms' charges, and gives any maximum of the density on a bond between two like atoms of a non-metal or metalloid to those atoms.", "The values leave out spin–orbit coupling.", "The remaining notes are on the crystal's structure and ground state.", "The gap in r²SCAN is typically 20 to 30% too narrow, by our tests.", "r²SCAN can choose the wrong magnetic order, or give one to a crystal that really has none."], "values": {"mean_charges_e": {"Gd": 2.2, "Sn": 2.58, "O": -1.37}, "mean_basin_volumes_Å3": {"Gd": 14.5, "Sn": 10.0, "O": 13.5}}, "structure": {"origin_choice": 2, "cell": {"a": 10.478}, "sites": [["Gd", "16c", 0, 0, 0], ["Sn", "16d", 0.5, 0.5, 0.5], ["O", "8a", 0.125, 0.125, 0.125], ["O", "48f", 0.4144, 0.125, 0.125]], "relaxed_in": "r²SCAN", "starting_structure": "a calculated one from the Materials Project"}, "ground_state": {"method": "r²SCAN", "program": "our DFT code", "energy_above_hull_meV_per_atom": 0, "magnetic_order": "antiferromagnetic"}, "run_times": {"this_property": ["Our DFT code, r²SCAN single point with Bader charges (22 atoms, 5×5×5 k-mesh, spin-polarised): 51 s on 16 vCPUs (AMD EPYC)."]}}